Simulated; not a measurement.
{"formula": "CsSrBr3", "space_group": "Pnma", "property": "Bader charges", "method": {"name": "r²SCAN+rVV10, with Bader's analysis of the density", "program": "our DFT code", "known_error": "In our tests on over 100 crystals, our DFT code's and VASP's mean charges of an element differed by 0.01 e in the median, and by about 0.3 e at most, in perchlorates, where our DFT code's match a calculation with all the electrons."}, "notes": ["A Bader charge is not an oxidation state: in a salt it's usually smaller, and in an alloy it also counts how the atoms share the space.", "Our own script averages the atoms' charges, and gives any maximum of the density on a bond between two like atoms of a non-metal or metalloid to those atoms.", "The remaining notes are on the crystal's structure and ground state.", "The gap of a halide in r²SCAN+rVV10 is typically 25 to 35% too narrow, by our tests."], "values": {"mean_charges_e": {"Cs": 0.86, "Sr": 1.58, "Br": -0.81}, "mean_basin_volumes_Å3": {"Cs": 40.6, "Sr": 19.1, "Br": 45.4}}, "structure": {"cell": {"a": 8.429, "b": 11.752, "c": 8.038}, "sites": [["Cs", "4c", 0.0648, 0.25, 0.48], ["Sr", "4a", 0, 0, 0], ["Br", "4c", 0.4888, 0.25, 0.5743], ["Br", "8d", 0.1987, 0.5384, 0.6941]], "relaxed_in": "r²SCAN+rVV10", "starting_structure": "a calculated one from the Materials Project"}, "ground_state": {"method": "r²SCAN+rVV10", "program": "our DFT code", "energy_above_hull_meV_per_atom": 19, "magnetic_order": "none"}, "run_times": {"this_property": ["Our DFT code, r²SCAN+rVV10 single point with Bader charges (20 atoms, 72 k-points): 23 s on 16 vCPUs (Intel Xeon)."]}}